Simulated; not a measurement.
{"material": "Aea2 Si₂CN₄(100) on Fm-3m Ir(111)", "what": "A dielectric film's permittivity, and the inverse capacitance of its ideal interface, calculated in r²SCAN+rVV10", "check_against_measurements": "The interface capacitance from this method failed its check against measurements, so it is only an ideal, abrupt interface's and shouldn't be taken for a real device's. On six measured capacitors it did worse than guessing, being about 60 m²/F too low for two of amorphous Al₂O₃, for which sapphire stood in, and from 7 too low to 9 too high for the others. The permittivities were far better than guessing, but also missed the bars that were set beforehand: the static one through a few crystals with soft modes, and the electronic one narrowly.", "cell": {"method": "Both lattices are from r²SCAN+rVV10 in VASP, and the electrode is strained to fit the film. This is the pair's smallest fit, whose faces needn't be those that would grow. The learned potential PET-MAD, with D3's dispersion, relaxed 32 placings and chose the endings and how the two lie. r²SCAN+rVV10 in our DFT code then relaxed the stack to 0.01 eV/Å, within any symmetry that it nearly had, and with the electrode's last 3 Å held where that potential left it. The DFT runs have no spin. It wasn't searched for unstable modes, and nothing tests whether the two would react.", "film": {"bulk_lattice_lengths_A": [5.447, 13.937, 4.835], "atoms": 63, "thickness_between_outer_atoms_A": 22.7, "plane_at_the_interface_before_relaxing": "1 Si and 1 N"}, "electrode": {"bulk_lattice_lengths_A": [3.833, 3.833, 3.833], "atoms": 25, "thickness_between_outer_atoms_A": 8.7, "plane_at_the_interface_before_relaxing": "5 Ir", "strain_in_the_plane": "+3.0% and +2.9%"}, "shortest_distance_across": "2.03 Å, from the electrode's Ir to the film's N"}, "definitions": "The permittivity is along the film's normal. For a film of thickness t, 1/C per area is t/(ε ε₀) plus this one interface's inverse capacitance, and a capacitor's other interface adds its own. t counts from where the film would begin if all its atoms had the density of its middle, and each Å by which that plane is moved into the film adds 11.29/ε m²/F. A negative value only means that the film acts thinner than t. The added oxide thickness is the same quantity in Å of SiO₂. The electrode's imperfect screening is included. A small part of that, the Fermi level's rise within its bands, was worked out from its levels outside the program. Here t counts from 1.05 Å above the electrode's highest atom. Our DFT code's own output counts t from the input's dielectric_boundary, midway between the two sides, and lacks that small part, so it prints another value.", "with_relaxed_ions": {"method": "r²SCAN+rVV10, on 6×4 k-points with 0.15 eV of Gaussian smearing. A charged sheet over the film draws in 3×10¹² electrons per cm², and the values come from a straight line through the potential's change in the film. The ions relax in its field, at 0 K, with the film free along its normal and in shear but clamped in its plane. Constant forces cancel those that the first relaxation left.", "program": "Our DFT code (PAW, 500 eV)", "known_error": "The permittivity was a median of 4% from measurements at room temperature, on 39 crystals, but four of the five measured above 30 came out 18 to 110% too high. The inverse capacitance failed its check, and in trials on about 40 stacks a thicker film, a tighter relaxation or an electrode's finer k-mesh moved it by up to 0.8 m²/F, but for one that then fell into another structure.", "errors_from_the_lines_bend_and_any_leak_alone": {"permittivity": 0.01, "inverse_capacitance_m2_per_F": 0.06}, "static_permittivity": 5.12, "inverse_interface_capacitance_m2_per_F": -1.7, "added_oxide_thickness_A": -0.6}, "with_frozen_ions": {"method": "r²SCAN+rVV10, on 6×4 k-points with 0.15 eV of Gaussian smearing. A charged sheet over the film draws in 3×10¹² electrons per cm², and the values come from a straight line through the potential's change in the film. The ions are frozen.", "program": "Our DFT code (PAW, 500 eV)", "known_error": "The permittivity was 5% too high on average, against 36 measured crystals. This inverse capacitance wasn't compared with measurements. A k-mesh twice as fine moved it by up to 0.3 m²/F on ten electrodes. VASP repeated it within 0.5 on five of the six stacks that had a value in both codes.", "errors_from_the_lines_bend_and_any_leak_alone": {"permittivity": 0.005, "inverse_capacitance_m2_per_F": 0.09}, "electronic_permittivity": 2.89, "inverse_interface_capacitance_m2_per_F": -3.9, "added_oxide_thickness_A": -1.3}, "bulk_crystal": {"method": "The dielectric response of the film's bulk crystal in r²SCAN+rVV10, along the film's normal, at 0 K and in a fixed cell", "program": "our DFT code", "known_error": "Against measurements, the electronic value was 5% too high on average (41 crystals). The static one was a median of 5% off (43), but up to 60% too high where a mode is soft, and over three times too high in rutile.", "pressure_at_this_lattice_GPa": -0.2, "static_permittivity": 5.17, "electronic_permittivity": 2.85}, "structure": {"about": "As relaxed above. The first 63 atoms are the film's.", "cell_in_the_plane_A": [[4.835, 0.0], [2.418, 6.968]], "symbols": "N Si N C N Si N N Si N C N Si N N Si N C N Si N N Si N C N Si N N Si N C N Si N N Si N C N Si N N Si N C N Si N N Si N C N Si N N Si N C N Si N Ir Ir Ir Ir Ir Ir Ir Ir Ir Ir Ir Ir Ir Ir Ir Ir Ir Ir Ir Ir Ir Ir Ir Ir Ir", "positions_A": "4.13 1.53 39.31; 2.63 1.17 38.85; 1.93 -0.33 38.96; 4.56 5.44 38.89; 4.69 4.25 38.84; 4.84 2.63 38.29; 1.69 2.32 38.02; 4.12 2.58 36.68; 2.44 2.96 36.57; 2.17 4.63 36.42; 7.06 5.78 36.06; 4.63 -0.03 35.72; 4.86 1.65 35.44; 1.70 2.06 35.29; 4.13 2.09 33.94; 2.44 1.79 33.75; 2.13 0.21 33.23; 2.17 -0.99 33.31; 4.56 4.77 33.39; 4.86 3.19 32.83; 1.71 2.89 32.64; 4.12 2.96 31.29; 2.45 3.37 31.15; 2.20 5.03 30.92; 4.65 -0.78 30.59; 4.62 0.38 30.25; 4.87 2.05 30.03; 1.70 2.45 29.89; 4.13 2.53 28.54; 2.44 2.23 28.35; 2.14 0.65 27.79; 2.17 -0.55 27.89; 4.56 5.22 28.00; 4.86 3.64 27.44; 1.71 3.34 27.25; 4.12 3.41 25.90; 2.45 3.82 25.77; 2.20 5.48 25.53; 4.64 -0.33 25.20; 4.62 0.83 24.86; 4.87 2.50 24.64; 1.70 2.90 24.51; 4.13 2.99 23.15; 2.44 2.68 22.96; 2.14 1.11 22.39; 2.16 -0.10 22.48; 4.54 5.67 22.58; 4.86 4.09 22.05; 1.71 3.80 21.87; 4.12 3.84 20.50; 2.45 4.25 20.38; 2.21 5.92 20.12; 4.63 0.10 19.76; 4.57 1.26 19.38; 4.85 2.93 19.22; 1.70 3.29 19.15; 4.11 3.49 17.75; 2.43 3.18 17.58; 2.10 1.57 16.92; 2.22 0.43 17.41; 4.71 6.26 17.78; 4.87 4.78 16.79; 1.68 4.32 16.62; 5.14 4.13 6.00; 1.92 4.13 8.12; 1.12 2.72 10.31; 5.15 4.12 12.47; 1.92 4.17 14.62; 2.73 2.74 6.00; 4.34 2.73 8.12; 3.54 1.34 10.28; 2.72 2.74 12.49; 4.34 2.69 14.59; 5.15 6.92 6.00; 6.75 6.92 8.12; 5.94 5.52 10.29; 5.14 6.92 12.49; 6.79 6.94 14.58; 5.14 1.34 6.00; 1.92 1.34 8.12; 3.54 6.93 10.30; 5.16 1.33 12.50; 1.92 1.33 14.69; 2.73 5.52 6.00; 4.34 5.52 8.12; 3.53 4.13 10.30; 2.71 5.51 12.46; 4.32 5.48 14.63"}, "run_times": ["structure search with the learned potential PET-MAD and D3 (88 atoms): 213 s on 16 vCPUs (AMD EPYC).", "r²SCAN+rVV10 relaxation of the stack in our DFT code (88 atoms): 530 s on 16 vCPUs (AMD EPYC).", "r²SCAN+rVV10 gating of the stack with frozen ions in our DFT code (88 atoms): 389 s on 16 vCPUs (AMD EPYC).", "r²SCAN+rVV10 gating of the stack with relaxed ions in our DFT code (88 atoms): 932 s on 32 vCPUs (AMD EPYC).", "r²SCAN+rVV10 dielectric response of the bulk crystal in our DFT code (14 atoms): 118 s on 16 vCPUs (AMD EPYC)."]}